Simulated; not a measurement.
{"formula": "BaCu4Ga4", "space_group": "I4/m", "property": "optical response and colour of a metal", "method": {"name": "r²SCAN", "program": "dft", "known_error": "In our tests on 21 metals, its reflectance near 633 nm missed the measured one by 4 percentage points in the median, but by 19 to 28 in copper, TiN and AuAl₂, and in an earlier test by 38 in VN."}, "notes": ["The spectrum is that of independent particles, without local fields or spin–orbit coupling. The free electrons' damping isn't calculated, but taken as 0.1 eV. The transitions between bands are smeared by 0.1 eV, and their lifetimes, which would smooth peaks and dips, are left out.", "A reflectance is a flat surface's at normal incidence, and the colour is that of its mirror reflection in daylight. They and ε are means over polarisations. The film is free-standing and has that mean ε, and the sunlight is AM1.5G. The sphere is far smaller than the wavelength, and a value for a range is a mean over photon energy.", "r²SCAN puts the filled d bands of Cu too high, so any transitions from them begin too low, in a true metal by some tenths of an eV.", "The lowest plasmon is taken as the first energy at which ε₁ rises through zero with an ε₂ under 2, or under 5 if that zero is sharp. The strongest peak of energy loss can lie far higher. Over 8 eV ε₁ often grazes zero, so the plasmon can be many eV wide, and another zero could have counted. Its energy hasn't been tested against measurement."], "structure": {"cell": {"a": 8.519, "c": 4.491}, "sites": [["Ba", "2a", 0, 0, 0], ["Cu", "8h", 0.2031, 0.3243, 0], ["Ga", "8h", 0.1196, 0.6019, 0]], "relaxed_in": "r²SCAN", "starting_structure": "a calculated one from the Alexandria database"}, "values": {"unscreened_plasma_energy_of_free_electrons_eV": 2.87, "least_unscreened_plasma_energy_over_polarisations_eV": 2.34, "polarisation_of_plasmon_and_onset": "along c", "lowest_plasmon_eV": 11.7, "interband_onset_eV": null, "reflectance_percent": {"450 nm": 61, "550 nm": 65, "633 nm": 63, "650 nm": 63}, "permittivity_at_633_nm": {"ε1": -3.0, "ε2": 30}, "interband_ε2": {"0.5 eV": 56, "0.75 eV": 53, "1 eV": 43, "1.25 eV": 40, "1.5 eV": 37, "2 eV": 29, "3 eV": 13, "5 eV": 6.0}, "plasmonic_quality_−ε1/ε2_at_633_nm": 0.1, "colour_CIELAB": {"L*": 84, "a*": -2, "b*": 2, "C*": 3}, "sunlight_absorbed_by_an_opaque_piece_percent": 37, "daylight_through_a_10_nm_film_percent": 16, "width_of_hyperbolic_range_eV": 0.0, "absorption_of_a_small_sphere_in_water_um2_per_um3": {"400 to 700 nm": 13, "700 to 1350 nm": 3.4}, "mean_interband_ε2_from_800_to_2500_nm": 45}, "ground_state": {"method": "r²SCAN", "program": "dft", "energy_above_hull_meV_per_atom": 79, "magnetic_order": "none"}, "notes_on_the_results": {"notes": ["The free electrons' plasma energy is 2.87 eV (2.3 across c and 3.7 along c). The plasmon is given for light polarised along c, where the crystal conducts best. That polarisation's ε₁ first rises through zero at 0.41 eV, but with an ε₂ of 122 that is too damped to count as a plasmon. The lowest zero that is sharp, or has little loss, is the plasmon at 11.70 eV.", "For light polarised along c, the ε₂ of the transitions between bands is already over 1 at 0.3 eV, the lowest energy that is looked at, so no onset is given. A clear window, in which it stays under 1 just above the plasmon, is looked for only where the plasmon lies under 5 eV.", "At 633 nm, by axis, ε is 3.0 + 31i across c and −15 + 27i along c. Depending on the polarisation, it reflects 59% across c and 70% along c, a contrast of 11 points.", "The absorption of a small sphere of it in water has no strong, clear peak between 0.5 and 5 eV, but rises to 90 μm² per μm³ by 5 eV. The sphere's plasmon needs ε₁ near −3.5 and a small ε₂.", "From 0.74 eV to 2.07 eV, ε₁ is negative for one polarisation and positive for another, and that is the widest of several such stretches. But to count as hyperbolic it has to be larger in size than ε₂ in both, and no such range is 0.05 eV wide. Within that stretch it comes nearest at 1.49 eV, where ε is 10 + 32i across c and −16 + 47i along c."]}, "run_times": {"this_property": ["r²SCAN single point with independent-particle optics (9 atoms, 375 k-points, 124 bands, k·p interpolation between the k-points): 91 s on 4 vCPUs (AMD EPYC)."]}}